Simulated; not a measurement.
{"formula": "Ba3SrPt2O9", "space_group": "P-3m1", "property": "magnetic ordering temperature, exchange couplings and magnons", "method": {"name": "r²SCAN linear response, with a classical Monte Carlo", "program": "The DFT code and UppASD 6.0.2"}, "notes": ["These values belong to the calculated collinear order, which may well not be the real one, and another order would have others.", "The spins are turned slightly, with all the electrons free to relax, and the energy is mapped on E = −Σ J e·e over pairs of unit vectors, so a positive J favours parallel spins.", "The Curie–Weiss temperature is much rougher than an ordering temperature, and can have the wrong sign where couplings compete.", "A coupling's neighbours are the number of such pairs that an atom of its first site has, on average.", "An element's sites are numbered as they come in the structure.", "The values leave out spin–orbit coupling.", "The remaining notes are on the crystal's structure and ground state.", "Without a U, r²SCAN can turn an insulating oxide or halide with moments into a metal.", "r²SCAN can give a metal moments that are too large, or that the real one lacks, and can choose the wrong order."], "caution": "Some of these results are doubtful; see the notes after them.", "structure": {"cell": {"a": 5.906, "c": 7.372}, "sites": [["Ba", "1a", 0, 0, 0], ["Ba", "2d", "1/3", "2/3", 0.3194], ["Sr", "1b", 0, 0, 0.5], ["Pt", "2d", "1/3", "2/3", 0.845], ["O", "3e", 0.5, 0, 0], ["O", "6i", 0.1809, 0.8191, 0.6933]], "relaxed_in": "r²SCAN", "starting_structure": "a calculated one from the Alexandria database"}, "values": {"curie_temperature_K": 200, "mean_field_temperature_K": 326, "curie_weiss_temperature_K": 326, "model_keeps_the_order": true, "magnon_bandwidth_meV": 371, "spin_wave_stiffness_meV_Å2": 460, "exchange_stiffness_pJ_per_m": 1.7, "mean_spins_with_what_they_induce_μB": {"Pt": 1.0}, "chief_couplings": [{"pair": "Pt–Pt", "distance_Å": 4.1, "neighbours": 3, "J_meV": 24.9}, {"pair": "Pt–Pt", "distance_Å": 5.91, "neighbours": 6, "J_meV": -0.9}, {"pair": "Pt–Pt", "distance_Å": 6.12, "neighbours": 3, "J_meV": 3.4}, {"pair": "Pt–Pt", "distance_Å": 7.19, "neighbours": 3, "J_meV": 1.4}, {"pair": "Pt–Pt", "distance_Å": 9.31, "neighbours": 6, "J_meV": 0.8}]}, "ground_state": {"method": "r²SCAN", "program": "dft", "energy_above_hull_meV_per_atom": 36, "magnetic_order": "ferromagnetic"}, "notes_on_the_results": {"notes": ["An oxide or a halide without a gap is often a false metal, whose couplings can be far from the real crystal's.", "In this calculation it is a metal. The moment on O1 (0.17 μB) counts as induced, and not as a spin. Induced moments are by Hirshfeld's partitioning.", "All of one atom's couplings add up to: Pt +84.2 meV. The model fades them out between 12 and 24 Å, and each sum is of the faded ones, though the chief couplings are given whole.", "In the model this order is stable against every small turn, so no spiral, canting or other order lies lower.", "Moments this small change their size as they turn, which the model leaves out, so the temperatures may be wrong by a factor of two or more.", "The magnons are from linear spin-wave theory without anisotropy. The higher magnons would be broadened by the electrons' spin flips. The model holds these small moments at a fixed size, so its magnons may be far off.", "The response is on a k-mesh of 525 points, with a smearing of 0.1 eV.", "A metal's distant couplings converge slowly. In our test on 142 metals of up to 16 atoms, by the force theorem, a k-mesh 1.5 times as fine, with the couplings faded out by 36 Å, changed the mean-field temperature by a median 1%. It changed those stiffnesses and magnon speeds that we would give as values by a median 3%, and one in ten by over 14%, and it reversed the order's stability against small turns in 9 of the metals.", "The remaining notes are on the crystal's structure and ground state.", "The Pt ions lie on a symmetry axis and, by a rough count from the net moment, may have their d level partly filled. Uniform strains that split it led to no clearly lower state, but no run started from a Jahn–Teller distortion that alternates from ion to ion. So r²SCAN could have missed a gap that needs such a distortion, or an order of the orbitals or charges.", "The ground state's Fermi level lies about 0.3 eV below a gap of about 1.4 eV, with 2 holes between them for every 15 atoms.", "The moments vanish in a run with spin–orbit coupling, so the magnetic order that is given may exist only without it."]}, "run_times": {"this_property": ["r²SCAN single point (15 atoms, 100 k-points, spin-polarised, light settings): 16 s on 4 vCPUs (AMD EPYC).", "r²SCAN single point with exchange couplings (15 atoms, 525 k-points, spin-polarised): 4.0 min on 8 vCPUs (Intel Xeon).", "UppASD, classical Heisenberg Monte Carlo temperature scan with the model's ground state and spin waves (2 spins and 510 couplings per cell, supercells of some thousands of spins): 3.1 min on 2 vCPUs (AMD EPYC).", "Together these used 39 vCPU-minutes."]}}